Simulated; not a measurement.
{"formula": "FeSi", "space_group": "P2_13", "property": "the band gap in LAK, TASK, mTASK or HLE17, semilocal stand-ins for a hybrid", "method": {"name": "a meta-GGA made for gaps, starting from the crystal as relaxed in r²SCAN", "program": "VASP 6.6.1", "settings": {"functional": "mTASK"}, "run_in": "mTASK", "in_general": "Each meta-GGA is self-consistent on the ground state's structure and magnetic order, without spin–orbit coupling. In our tests against measured gaps, mean errors for s–p semiconductors and wide-gap insulators were: TASK +0.1 and −0.5 eV, mTASK +0.4 and +0.5, LAK −0.2 and −2.4, HLE17 −0.3 and −1.7, and r²SCAN −0.6 and −2.5. All were low for oxides with empty d shells, and TASK averaged −0.7 in oxides and fluorides. VASP gives the levels, and our own scripts find the band edges. Any check in GPAW calls Libxc through a wrapper of our own for LAK and HLE17, and makes some of its PAW files afresh."}, "values": {"band_gap_in_mTASK_in_eV": 0, "excess_of_the_least_direct_gap_over_the_band_gap_in_mTASK_in_eV": null}, "structure": {"cell": {"a": 4.445}, "sites": [["Fe", "4a", 0.1109, 0.1109, 0.1109], ["Si", "4a", 0.4052, 0.4052, 0.4052]], "relaxed_in": "r²SCAN", "starting_structure": "a calculated one from the Materials Project"}, "notes_on_the_results": {"notes": ["Band gap in mTASK, by VASP, on the structure and in the magnetic order that r²SCAN gave: none, as the valence and conduction bands overlap, by at least 0.57 eV. It keeps the ground state's symmetry and order of moments, so a gapped state with the orbitals or the charges ordered otherwise would be missed.", "Band gap in r²SCAN itself, by our DFT code in the ground state: none, as the valence and conduction bands overlap, by at least 0.46 eV.", "Moments within atomic spheres in mTASK: Fe 1.53 to 1.80 μB (r²SCAN has 1.16 to 1.50)."]}, "run_times": {"this_calculation": ["VASP, mTASK ground state and band-edge search, including its r²SCAN start (16 atoms, 147 k-points, spin-polarised): 84 min on 16 vCPUs (Intel Xeon)."]}}